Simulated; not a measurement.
{"material": "amorphous SiO₂/largely crystalline HfO₂ with an oxide layer of Y, at 10.9×10¹⁴ cations/cm²", "family": "thinner and thicker dipole layers between amorphous silica and largely crystalline hafnia", "design": {"dopant": "Y", "codopant": null, "share": 50, "cations": 12}, "added_cations_1e14_per_cm2": {"Y": 10.88}, "method": "Learned potentials made this structure. NEP89 quenched the two films, and PET-MAD relaxed them, and then, with every mass set to 25 u, melted the middle of the stack at 5000 K, held it at 3200 K for 4.5 ps, cooled it to 1400 K in 9 ps and then to 100 K, and relaxed it. r²SCAN at 500 eV (PAW, Γ point, dipole correction) then relaxed it for up to 12 steps, towards 0.12 eV/Å. Atoms tagged 0 stayed where the potentials put them, and those tagged 2 moved as one body. The undoped stacks' and crystalline oxides' values were calculated beforehand in the DFT code, with the same PAW files. A threshold shift is the vacuum step of a blank, which is the same stack with a layer of HfO₂, less this stack's. The blank's layer has as many cations as this one. What HSE06 adds to the blank is taken from a blank with eight. No cell was tested for whether bonds still join the silica to the hafnia.", "check_against_measurements": "At this dose the method failed its check. With La, Al and Y, mean shifts from the blank were 0.37 V off, where predicting no shift gives 0.29, though the three came out in the measured order. From the stack with no layer, which wasn't the check's zero, they were 0.20 V off. The measured values were interpolated or scaled from other doses, and the other elements and quantities are unchecked at this one. Measured with Y alone, in other stacks: −0.14 V for 0.1 nm of its oxide, and −0.22 V for 0.7 nm (Zheng et al., IEEE Transactions on Electron Devices, 2022).", "limits": "There is no silicon channel, gate metal or fixed charge, and the layer was put at the interface by hand. The potentials have no explicit long-range electrostatics. PET-MAD's energies favour large dipoles more than r²SCAN's do, so it probably exaggerates differences between layers. The slab's free faces can set its gap. The melt's height is fixed by an assumed volume for each oxide, which the added thickness mostly repeats.", "note": "This is one small glass. Its step scatters from glass to glass by 0.6 to 1.2 V, depending on the layer, so only the mean of many is a prediction. A state's shares are as the DFT code divides it among the atoms, and another division would give other shares.", "zero_of_the_shifts": "The blank only adds HfO₂ to HfO₂, which should shift nothing, yet its vacuum step lies 0.41 ± 0.05 V from that of the stack with no layer, for an unknown cause. So the zero of these shifts is unsure by about that much, and those from the blank were mostly more negative than the measured ones.", "threshold_shift_of_all_cells_V": {"mean": -0.667, "standard_error": 0.079, "cells": 128, "mean_from_the_stack_with_no_layer": -0.257}, "r2SCAN": {"vacuum_step_hafnia_less_silica_eV": -1.607, "slab_gap_eV": 4.015, "highest_filled_state_shares": {"Si": 0.03, "O": 0.95, "Hf": 0.0, "Y": 0.02}, "lowest_empty_state_shares": {"Si": 0.0, "O": 0.39, "Hf": 0.6, "Y": 0.0}, "threshold_shift_V": 0.258, "largest_force_left_eV_per_angstrom": 0.375, "dopants": {"Y": {"effective_coordination_number": 5.2, "oxygen_bond_angstrom": 2.27, "share_of_its_oxygens_on_Si": 0.27, "share_of_its_oxygens_on_Hf": 0.63}}, "Si_O_Si_bridges": 45, "oxygens_on_one_Si": 7, "O_O_bonds": 0}, "structure_from_the_learned_potentials": {"cell_angstrom": [10.5, 10.5, 31.0], "elements": "Si O Si Si Si O O O O Si O O Si O O O O O Si O O Si O O Si Si O Si O Si O O O O Si O O Si O Si O O O Si Si O Si Si Si O Si O O O Si O O O O O O O O Si O O O O O Si O O O Hf Hf Hf Hf Hf Hf O Hf O Hf O O O O O Hf Hf O O O O Hf O O O Hf O O O O O Hf O O O O Hf Hf Hf Hf O O O O O O O O Hf O Hf O O O Hf O O O O Hf O O O O Hf O Hf O O Hf O O Y Y O O Y O O O O O O Y O O Y Y Y Y O O O Y Y Y O O O O Y", "tags": "111101100011101111100011001001100010010001111001001111000110010000110111121221211111212122211222211112121211212212112211112112211122112222221222111111111111111111111111111111", "positions_angstrom": [[9.035, 8.469, 12.078], [10.246, 0.998, 12.303], [6.389, 7.453, 12.135], [2.659, 7.883, 9.578], [8.864, 7.868, 6.608], [0.392, 3.417, 12.756], [2.169, 7.66, 11.113], [5.533, 2.681, 6.945], [7.373, 4.471, 6.305], [2.384, 2.802, 9.16], [9.666, 2.023, 14.75], [9.321, 3.836, 10.562], [4.726, 4.758, 12.031], [10.433, 10.126, 8.836], [5.656, 8.754, 12.88], [8.748, 1.109, 10.069], [10.193, 8.585, 13.176], [3.206, 1.595, 9.916], [7.977, 7.424, 9.673], [9.747, 3.645, 5.656], [7.304, 3.575, 8.749], [9.928, 2.061, 6.036], [5.589, 6.135, 12.572], [9.236, 8.057, 10.528], [4.35, 5.27, 9.065], [6.373, 3.944, 7.455], [3.22, 9.397, 9.494], [0.784, 9.171, 7.824], [3.167, 4.187, 8.946], [2.001, 6.275, 11.992], [0.646, 5.56, 11.396], [6.188, 0.344, 5.926], [8.029, 0.079, 7.772], [1.421, 7.861, 8.509], [0.296, 3.983, 11.237], [2.064, 2.247, 7.697], [4.922, 0.519, 8.279], [6.449, 2.362, 13.071], [10.311, 8.581, 6.687], [8.949, 4.845, 6.438], [3.718, 6.763, 9.144], [2.02, 6.708, 13.559], [7.911, 7.483, 12.78], [8.538, 4.466, 9.308], [4.069, 0.258, 9.618], [1.906, 10.106, 7.14], [2.13, 1.106, 6.564], [8.774, 0.902, 11.663], [5.07, 1.144, 6.779], [5.334, 5.141, 7.796], [4.869, 10.14, 12.464], [3.474, 10.031, 13.245], [5.015, 10.488, 10.909], [7.953, 5.847, 9.857], [7.746, 10.481, 6.166], [3.649, 1.097, 5.98], [9.071, 6.394, 5.932], [5.198, 4.935, 10.388], [4.03, 4.243, 13.589], [9.815, 1.931, 7.665], [0.899, 1.515, 5.565], [5.569, 0.914, 13.257], [9.45, 4.824, 7.995], [9.256, 0.728, 8.604], [8.181, 7.773, 8.092], [7.981, 8.925, 5.726], [3.169, 5.258, 11.602], [7.831, 1.989, 12.35], [8.751, 1.072, 5.449], [0.229, 1.977, 13.546], [6.624, 7.842, 10.54], [1.183, 3.129, 10.18], [0.099, 6.227, 19.836], [7.04, 9.214, 25.122], [3.621, 1.958, 17.412], [8.79, 6.63, 24.023], [5.287, 1.378, 24.021], [1.59, 7.643, 20.146], [5.288, 6.627, 24.024], [7.106, 3.461, 19.757], [7.051, 4.911, 21.334], [6.985, 0.962, 20.07], [8.777, 2.262, 19.982], [7.266, 8.899, 19.672], [1.786, 0.009, 25.492], [1.678, 3.776, 21.421], [0.043, 5.221, 23.544], [1.697, 6.408, 21.853], [0.039, 9.217, 25.123], [1.788, 6.628, 24.028], [0.035, 10.47, 23.539], [10.366, 8.859, 19.761], [7.08, 7.793, 15.641], [3.536, 10.466, 23.537], [0.039, 3.964, 25.125], [7.04, 2.491, 23.733], [1.786, 2.815, 25.548], [5.404, 6.367, 21.808], [8.765, 7.515, 20.004], [3.376, 6.731, 19.601], [8.769, 6.319, 21.752], [8.79, 8.066, 25.55], [1.815, 1.146, 21.854], [5.288, 0.007, 25.494], [7.086, 10.096, 21.501], [0.04, 7.747, 23.733], [8.838, 3.755, 21.551], [3.266, 8.147, 15.592], [8.786, 0.007, 25.498], [3.559, 10.37, 21.497], [8.79, 1.379, 24.022], [3.539, 9.214, 25.121], [10.459, 10.171, 21.47], [1.788, 8.068, 25.551], [5.195, 9.174, 21.37], [1.883, 9.13, 21.431], [7.04, 10.464, 23.537], [3.538, 7.74, 23.736], [5.228, 1.165, 21.911], [0.079, 0.964, 19.945], [3.581, 0.904, 19.826], [5.337, 2.348, 20.135], [0.038, 2.498, 23.73], [1.764, 2.275, 20.036], [2.074, 8.724, 18.431], [7.039, 7.741, 23.734], [8.785, 5.256, 25.494], [3.297, 7.386, 17.456], [8.816, 1.059, 21.818], [8.692, 1.303, 18.053], [5.288, 2.815, 25.547], [3.535, 5.214, 23.541], [0.007, 4.881, 21.416], [5.331, 3.814, 21.511], [7.036, 5.215, 23.539], [3.538, 2.492, 23.734], [5.286, 5.256, 25.497], [3.537, 3.963, 25.124], [8.79, 2.815, 25.55], [1.786, 1.38, 24.019], [7.072, 6.183, 19.66], [5.289, 8.066, 25.548], [7.039, 3.962, 25.122], [1.788, 5.258, 25.504], [6.55, 2.845, 14.586], [1.696, 8.949, 14.19], [8.67, 9.102, 15.003], [8.783, 8.986, 21.698], [7.229, 0.015, 15.926], [7.066, 6.179, 17.073], [4.741, 6.04, 16.794], [8.246, 9.922, 12.112], [4.059, 0.641, 15.994], [5.53, 1.834, 18.081], [1.635, 1.4, 14.052], [1.745, 1.54, 18.013], [6.78, 10.485, 18.087], [3.526, 3.345, 19.451], [0.135, 9.406, 15.896], [5.419, 7.601, 19.943], [3.658, 2.047, 14.221], [10.325, 5.284, 17.79], [5.231, 9.201, 15.516], [8.949, 7.035, 17.984], [10.449, 3.562, 19.462], [1.798, 6.035, 16.979], [3.262, 5.38, 15.201], [3.524, 5.028, 21.282], [8.086, 2.409, 16.076], [8.502, 4.504, 16.792], [5.102, 8.654, 17.786], [3.275, 3.291, 16.034], [5.59, 3.278, 12.078], [0.468, 10.251, 17.917]]}, "structure_after_r2SCAN": {"cell_angstrom": [10.5, 10.5, 31.0], "elements": "Si O Si Si Si O O O O Si O O Si O O O O O Si O O Si O O Si Si O Si O Si O O O O Si O O Si O Si O O O Si Si O Si Si Si O Si O O O Si O O O O O O O O Si O O O O O Si O O O Hf Hf Hf Hf Hf Hf O Hf O Hf O O O O O Hf Hf O O O O Hf O O O Hf O O O O O Hf O O O O Hf Hf Hf Hf O O O O O O O O Hf O Hf O O O Hf O O O O Hf O O O O Hf O Hf O O Hf O O Y Y O O Y O O O O O O Y O O Y Y Y Y O O O Y Y Y O O O O Y", "tags": "111101100011101111100011001001100010010001111001001111000110010000110111121221211111212122211222211112121211212212112211112112211122112222221222111111111111111111111111111111", "positions_angstrom": [[8.973, 8.474, 12.096], [10.224, 1.018, 12.28], [6.325, 7.475, 12.022], [2.669, 7.899, 9.562], [8.864, 7.868, 6.608], [0.327, 3.473, 12.742], [2.147, 7.698, 11.086], [5.533, 2.681, 6.945], [7.373, 4.471, 6.305], [2.384, 2.802, 9.16], [9.606, 1.944, 14.66], [9.321, 3.822, 10.531], [4.658, 4.778, 11.952], [10.433, 10.126, 8.836], [5.565, 8.782, 12.73], [8.726, 1.081, 10.061], [10.173, 8.626, 13.137], [3.181, 1.586, 9.916], [7.961, 7.45, 9.66], [9.747, 3.645, 5.656], [7.304, 3.575, 8.749], [9.928, 2.061, 6.036], [5.524, 6.165, 12.488], [9.167, 8.177, 10.512], [4.35, 5.27, 9.065], [6.373, 3.944, 7.455], [3.269, 9.4, 9.537], [0.784, 9.171, 7.824], [3.167, 4.187, 8.946], [1.981, 6.31, 11.947], [0.601, 5.606, 11.397], [6.188, 0.344, 5.926], [8.029, 0.079, 7.772], [1.421, 7.861, 8.509], [0.277, 4.027, 11.212], [2.064, 2.247, 7.697], [4.922, 0.519, 8.279], [6.408, 2.387, 12.956], [10.311, 8.581, 6.687], [8.949, 4.845, 6.438], [3.718, 6.763, 9.144], [2.072, 6.785, 13.496], [7.838, 7.432, 12.635], [8.531, 4.484, 9.301], [4.087, 0.282, 9.612], [1.906, 10.106, 7.14], [2.13, 1.106, 6.564], [8.741, 0.924, 11.647], [5.07, 1.144, 6.779], [5.334, 5.141, 7.796], [4.896, 10.23, 12.33], [3.429, 10.278, 12.929], [5.162, 10.623, 10.812], [7.997, 5.872, 9.886], [7.746, 10.481, 6.166], [3.649, 1.097, 5.98], [9.071, 6.394, 5.932], [5.23, 4.911, 10.365], [4.004, 4.418, 13.493], [9.815, 1.931, 7.665], [0.899, 1.515, 5.565], [5.688, 0.856, 13.284], [9.45, 4.824, 7.995], [9.256, 0.728, 8.604], [8.181, 7.773, 8.092], [7.981, 8.925, 5.726], [3.115, 5.277, 11.477], [7.79, 2.073, 12.221], [8.751, 1.072, 5.449], [0.224, 2.026, 13.493], [6.548, 7.855, 10.426], [1.204, 3.161, 10.204], [0.33, 6.853, 19.475], [7.279, 9.907, 24.76], [3.893, 2.351, 17.216], [9.029, 7.323, 23.662], [5.526, 2.071, 23.659], [1.824, 8.274, 19.793], [5.527, 7.321, 23.663], [7.359, 4.122, 19.409], [7.286, 5.568, 20.995], [7.2, 1.609, 19.771], [8.975, 2.865, 19.649], [7.501, 9.526, 19.365], [2.026, 0.702, 25.13], [1.862, 4.47, 21.096], [0.282, 5.914, 23.182], [1.914, 7.093, 21.514], [0.278, 9.91, 24.761], [2.027, 7.321, 23.666], [0.274, 11.164, 23.177], [10.598, 9.481, 19.416], [7.355, 8.412, 15.342], [3.776, 11.159, 23.175], [0.278, 4.658, 24.763], [7.279, 3.184, 23.371], [2.025, 3.508, 25.187], [5.641, 7.02, 21.484], [8.994, 8.136, 19.633], [3.61, 7.327, 19.305], [9.004, 6.995, 21.407], [9.029, 8.759, 25.188], [2.128, 1.845, 21.424], [5.527, 0.7, 25.132], [7.353, 10.723, 21.179], [0.279, 8.44, 23.371], [9.077, 4.416, 21.203], [3.484, 8.562, 15.282], [9.026, 0.7, 25.136], [3.85, 11.066, 21.092], [9.029, 2.072, 23.661], [3.778, 9.907, 24.76], [10.712, 10.799, 21.125], [2.027, 8.761, 25.19], [5.463, 9.828, 21.082], [2.153, 9.82, 21.014], [7.28, 11.157, 23.176], [3.777, 8.434, 23.374], [5.415, 1.884, 21.564], [0.258, 1.595, 19.627], [4.162, 1.337, 19.285], [5.606, 3.02, 19.772], [0.277, 3.192, 23.368], [1.858, 2.996, 19.676], [2.296, 9.276, 18.048], [7.278, 8.434, 23.372], [9.024, 5.95, 25.133], [3.542, 7.905, 17.154], [9.044, 1.709, 21.486], [8.86, 1.88, 17.771], [5.528, 3.508, 25.185], [3.774, 5.907, 23.18], [0.218, 5.572, 21.094], [5.58, 4.487, 21.15], [7.275, 5.908, 23.177], [3.777, 3.185, 23.372], [5.526, 5.949, 25.135], [3.776, 4.656, 24.763], [9.029, 3.508, 25.189], [2.025, 2.073, 23.657], [7.295, 6.824, 19.328], [5.528, 8.759, 25.186], [7.278, 4.656, 24.761], [2.027, 5.951, 25.142], [6.538, 3.091, 14.372], [1.785, 9.137, 13.972], [8.902, 9.895, 14.794], [9.05, 9.637, 21.37], [7.302, 0.569, 15.769], [7.283, 6.762, 16.727], [4.996, 6.527, 16.524], [8.213, 9.975, 12.225], [4.245, 1.011, 15.833], [5.879, 2.602, 17.663], [1.655, 1.524, 13.987], [1.975, 2.054, 17.803], [6.844, 11.065, 17.834], [3.716, 3.865, 19.217], [0.368, 9.852, 15.645], [5.642, 8.236, 19.647], [3.666, 2.297, 14.048], [10.518, 5.871, 17.431], [5.501, 9.648, 15.225], [9.164, 7.62, 17.65], [10.675, 4.173, 19.098], [2.049, 6.506, 16.752], [3.462, 5.709, 15.077], [3.744, 5.65, 20.959], [8.077, 2.936, 15.907], [8.688, 5.054, 16.436], [5.332, 9.141, 17.498], [3.366, 3.639, 15.857], [5.279, 3.102, 12.027], [0.692, 10.813, 17.588]]}, "run_times": ["melt and quench of 2 cells with the learned potential PET-MAD, 64 runs (174 atoms): 2,222 to 5,512 s each on 4 vCPUs (AMD EPYC, Intel Xeon).", "r²SCAN relaxation, 128 runs (174 atoms): 111 to 937 s each on 16 vCPUs (AMD EPYC, Intel Xeon).", "HSE06 single point, 4 runs (174 atoms): 446 to 554 s each on 16 vCPUs (AMD EPYC)."]}